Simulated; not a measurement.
{"formula": "CdAlAsSe", "space_group": "R3m", "property": "surface energy and band edges", "of": {"face": "(1 1 -2 0)", "termination": "CdAlAsSe, with CdAlAsSe at 2.05 Å beneath it as cut"}, "method": {"name": "r²SCAN+rVV10 on a slab, with HSE06 for the band edges that are marked so", "program": "dft", "known_error": "In our tests on ten faces, ionisation energies were on average 0.4 eV off in HSE06 and 0.8 in r²SCAN, and up to 1.1 and 1.7 too low (MgO), and seven faces' affinities 0.3 and 0.4 eV off on average, and up to 0.9 and 1.2; the surface energy is untested."}, "notes": ["The cut breaks 4.1 Al–As (2.48 Å) and 4.1 Cd–Se (2.64 Å) bonds per nm², for the two new faces together.", "The slab is bare and stoichiometric. A learned potential (PET-OMat) chose its cut and starting positions, from which r²SCAN+rVV10 relaxed it, with its middle held. A reconstruction may have been missed.", "The remaining notes are on the crystal's structure and ground state.", "The gap in r²SCAN+rVV10 is typically 20 to 30% too narrow, by our tests."], "values": {"surface_energy_J_per_m2": 0.66, "ionisation_energy_eV": 5.71, "electron_affinity_eV": 4.09, "ionisation_energy_hse06_eV": 5.93, "electron_affinity_hse06_eV": 3.92, "gap_at_face_eV": 1.62, "tensile_surface_stress_averaged_over_directions_N_per_m": 0.6, "outer_atoms_move_out_from_slab_middle_A": {"As": 0.13, "Al": -0.56, "Cd": -0.34, "Se": 0.34}}, "structure": {"cell": {"a": 4.104, "c": 20.663}, "sites": [["Cd", "3a", 0, 0, 0], ["Al", "3a", 0, 0, 0.4935], ["As", "3a", 0, 0, 0.1254], ["Se", "3a", 0, 0, 0.6105]], "relaxed_in": "r²SCAN+rVV10", "starting_structure": "a calculated one, made by putting other elements into a structure from the Materials Project or the Crystallography Open Database and relaxing it with the learned potential PET-OMat", "slab": {"atoms": 40, "thickness_A": 20.5, "surface_cell": {"a": 7.11, "b": 7.28, "gamma": 71.0}}}, "ground_state": {"method": "r²SCAN+rVV10", "program": "dft", "energy_above_hull_meV_per_atom": 11, "magnetic_order": "none"}, "run_times": {"this_property": ["The learned potential PET-OMat, first guess at the structure, which DFT may not use (4 atoms): 9 s on 4 vCPUs (Intel Xeon).", "The learned potential PET-OMat, screening and relaxations of candidate slabs, 4 runs (at most 128 atoms): from 46 s (1 face) to 1.9 min (12 faces) on 16 vCPUs, summing to 4.5 min.", "r²SCAN+rVV10 relaxation in a fixed cell, 2 runs (9 k-points, cell with vacuum): 2.2 min (28 atoms, 6 steps) and 3.5 min (40 atoms, 5 steps) on 4 vCPUs (Intel Xeon).", "r²SCAN+rVV10 relaxation in a fixed cell, 3 runs (cell with vacuum): from 19 s (16 atoms, 16 k-points, 6 steps) to 59 s (24 atoms, 45 k-points, 2 steps) on 16 vCPUs (AMD EPYC), summing to 2.3 min.", "r²SCAN+rVV10 single point, 12 runs: from 7 s (4 atoms, 105 k-points) to 2.3 min (40 atoms, 9 k-points, cell with vacuum) on 4 vCPUs, summing to 10 min.", "r²SCAN+rVV10 single point, 8 runs (cell with vacuum): from 20 s (24 atoms, 15 k-points) to 3.3 min (24 atoms, 112 k-points) on 16 vCPUs, summing to 12 min.", "r²SCAN+rVV10 single point with band energies, 2 runs (cell with vacuum): 91 s (40 atoms, 9 k-points, bands at 20 k-points) and 2.3 min (24 atoms, 112 k-points, bands at 32 k-points) on 16 vCPUs.", "r²SCAN+rVV10 single point with band energies, 2 runs (4 atoms, bands at 1 k-point): 7 s (108 k-points) and 7 s (64 k-points) on 4 vCPUs (Intel Xeon).", "HSE06 single point (4 atoms, 108 k-points): 8 s on 16 vCPUs (AMD EPYC).", "HSE06 single point, 2 runs (cell with vacuum): 3.7 min (28 atoms, 4 k-points) and 5.5 min (16 atoms, 15 k-points) on 16 vCPUs (AMD EPYC).", "Together these used 9.5 vCPU-hours.", "These runs were for 5 cuts of its faces together."]}}